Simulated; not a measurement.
{"formula": "Ag2Cr2PS6", "space_group": "C2/m", "property": "magnetic ordering temperature, exchange couplings and magnons", "method": {"name": "r²SCAN fit to collinear orders' energies, with a classical Monte Carlo", "program": "The DFT code and UppASD 6.0.2", "known_error": "On insulators in our tests, it came within a quarter of the measured ordering temperature for 8 of 17, and was mostly too high."}, "notes": ["The couplings are from the energies of collinear orders, with the relaxed crystal held. 14 runs were made, in cells of up to 22 atoms. The k-meshes have 45 to 96 points.", "The Curie–Weiss temperature is much rougher than an ordering temperature, and can have the wrong sign where couplings compete.", "A coupling's neighbours are the number of such pairs that an atom of its first site has, on average.", "With the same couplings, quantum spins S would have mean-field and Curie–Weiss temperatures (S + 1)/S times as large as these classical ones.", "For Cr, Mn, Fe and Ni, r²SCAN's couplings are about 1.2 to 2.2 times too strong (judging by Alaei et al., arXiv:2504.15764). Classical spins order too low, which partly hides that in the temperature.", "The remaining notes are on the crystal's structure and ground state.", "r²SCAN can choose the wrong magnetic order, or give one to a crystal that really has none."], "caution": "Some of these results are doubtful; see the notes after them.", "structure": {"cell": {"a": 6.021, "b": 10.37, "c": 6.864, "beta": 90.17}, "sites": [["Ag", "4g", 0, 0.1437, 0], ["Cr", "4h", 0, 0.337, 0.5], ["P", "2c", 0, 0, 0.5], ["S", "4i", 0.3233, 0, 0.6872], ["S", "8j", 0.1633, 0.1642, 0.3169]], "relaxed_in": "r²SCAN", "starting_structure": "a calculated one from the Alexandria database"}, "values": {"neel_temperature_K": 577, "mean_field_temperature_K": 1010, "curie_weiss_temperature_K": 1010, "model_keeps_the_order": true, "magnon_bandwidth_meV": 304, "mean_spins_with_what_they_induce_μB": {"Cr": 2.5}, "chief_couplings": [{"pair": "Cr–Cr", "distance_Å": 3.38, "neighbours": 1, "J_meV": 44.2}, {"pair": "Cr–Cr", "distance_Å": 3.51, "neighbours": 2, "J_meV": 32.5}, {"pair": "Cr–Cr", "distance_Å": 6.0, "neighbours": 4, "J_meV": 9.3}, {"pair": "Cr–Cr", "distance_Å": 6.02, "neighbours": 2, "J_meV": 16.9}, {"pair": "Cr–Cr", "distance_Å": 6.91, "neighbours": 2, "J_meV": 40.4}]}, "ground_state": {"method": "r²SCAN", "program": "dft", "energy_above_hull_meV_per_atom": 80, "magnetic_order": "antiferromagnetic"}, "notes_on_the_results": {"notes": ["They are fitted to E = −Σ J e·e over pairs of unit vectors, so a positive J favours parallel spins. There are 6 couplings, out to 6.9 Å, which take in those of longer bonds. Of the couplings, 1 is too small to tell from none, and taken as none. The fit misses the energies by 1.4 meV per spin, where those energies span 190 meV per spin.", "All of one atom's couplings add up to: Cr +261 meV.", "In the model this order is stable against every small turn, so no spiral, canting or other order lies lower.", "In one direction its order has next to no stiffness, since its layers or chains are hardly coupled or since couplings cancel, and a lone layer or chain of such spins never quite orders. So the Monte Carlo's figure is only an estimate: the temperature at which the order spreads across the finite sample that was simulated, or across one of its layers. Whether and where the real crystal orders would depend on its anisotropy and on quantum fluctuations, which are left out.", "The magnons are from linear spin-wave theory without anisotropy, and a softer mode lies below the long waves, so no speed is given for them.", "The remaining notes are on the crystal's structure and ground state.", "Without a U, the gap in r²SCAN of a compound with moments on an open d shell can be several times too narrow."]}, "run_times": {"this_property": ["r²SCAN single point, 12 runs (22 atoms, spin-polarised): from 11 s (45 k-points) to 22 s (60 k-points) on 16 vCPUs (AMD EPYC), summing to 3.0 min.", "r²SCAN single point, 2 runs (11 atoms, 96 k-points, spin-polarised): 16 to 23 s each on 4 vCPUs (AMD EPYC).", "UppASD, classical Heisenberg Monte Carlo temperature scan with the model's ground state and spin waves (4 spins and 22 couplings per cell, supercells of some thousands of spins): 40 s on 16 vCPUs (AMD EPYC).", "Together these used 61 vCPU-minutes."]}}